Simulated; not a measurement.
{"material": "amorphous Ti₇₄Ta₁₉Ba₇ oxide", "nominal_atomic_percent": {"Ba": 2.31, "O": 66.94, "Ta": 6.28, "Ti": 24.46}, "how_its_cells_were_made": "The learned potential PET-MAD-S 1.6 cooled 6 melts of about 98 atoms (starting temperature 3000 to 3400 K) at 67 to 76 K/ps, with its pressure corrected to DFT's, to 45% of their starting temperature, and then to 300 K in a few ps. VASP, in r²SCAN+rVV10 without spin, then relaxed each glass's atoms and volume at 0 K. Springs kept the hot anions from pairing. So fast a quench leaves more disorder than a real glass has, and the composition may really crystallise or unmix.", "cell": "Number 3 of 6. One cell's values scatter about the glass's.", "atoms_in_the_cell": {"Ba": 2, "O": 65, "Ta": 6, "Ti": 24}, "structure": {"method": "A learned potential's quench, last relaxed in r²SCAN+rVV10 by our DFT code.", "cubic_cell_side_angstrom": 10.493, "positions_angstrom": {"Ba": [[3.89, 0.45, 9.52], [8.03, 6.2, 5.14]], "O": [[4.54, 9.56, 4.85], [1.68, 6.4, 5.8], [7.69, 7.62, 0.9], [5.3, 8.59, 0.07], [10.1, 8.1, 5.2], [2.77, 8.29, 9.1], [6.16, 0.55, 0.46], [5.1, 9.72, 7.56], [1.75, 1.71, 1.67], [1.88, 9.1, 3.84], [4.15, 4.92, 2.02], [6.63, 3.7, 1.83], [0.87, 10.38, 6.02], [5.78, 4.82, 4.2], [8.31, 9.6, 3.92], [2.94, 8.62, 6.56], [8.58, 10.27, 1.2], [3.77, 10.24, 1.91], [6.95, 1.27, 3.08], [8.02, 3.12, 7.29], [2.34, 6.47, 3.12], [6.38, 5.04, 7.41], [3.1, 5.93, 8.29], [10.08, 7.65, 2.57], [6.66, 0.62, 5.67], [4.41, 6.61, 5.56], [8.95, 5.23, 1.37], [7.57, 9.37, 9.07], [2.34, 3.65, 6.71], [0.44, 7.6, 8.03], [2.96, 4.54, 10.49], [9.19, 2.5, 2.05], [10.04, 4.51, 6.49], [2.01, 2.11, 8.92], [2.66, 1.1, 4.14], [2.95, 1.06, 6.61], [5.43, 7.37, 8.09], [0.94, 6.73, 0.43], [5.52, 5.82, 10.09], [0.44, 3.0, 4.53], [5.05, 2.84, 6.41], [10.27, 2.09, 7.38], [8.04, 3.57, 4.57], [8.83, 9.78, 6.96], [5.0, 7.28, 3.08], [0.0, 5.6, 4.14], [6.07, 9.53, 2.45], [0.1, 0.52, 3.12], [4.42, 2.31, 1.04], [6.66, 8.54, 5.77], [3.46, 7.21, 0.86], [9.7, 8.29, 10.08], [6.56, 3.48, 9.91], [2.93, 4.17, 4.44], [4.87, 2.28, 3.88], [8.18, 7.12, 7.75], [4.4, 3.35, 8.91], [1.47, 9.49, 0.97], [0.69, 4.54, 8.87], [0.78, 10.11, 8.83], [1.06, 4.33, 1.95], [6.45, 1.3, 8.34], [9.26, 2.8, 9.96], [9.1, 1.18, 5.01], [8.4, 5.09, 9.35]], "Ta": [[3.52, 2.51, 5.29], [2.45, 3.93, 8.63], [6.83, 10.26, 7.39], [4.14, 5.72, 3.8], [6.12, 3.17, 7.96], [0.48, 2.72, 2.61]], "Ti": [[9.25, 8.42, 8.28], [1.86, 0.01, 2.43], [4.54, 8.47, 1.8], [9.72, 9.9, 5.33], [4.27, 7.14, 9.6], [9.22, 2.78, 5.77], [4.85, 8.17, 6.31], [2.7, 10.05, 5.27], [4.85, 3.93, 0.47], [7.19, 9.32, 0.42], [2.09, 7.21, 7.41], [6.46, 9.84, 4.39], [8.75, 0.59, 2.73], [1.11, 8.56, 9.98], [2.22, 5.68, 1.33], [6.52, 3.23, 3.6], [5.38, 0.94, 1.97], [8.14, 3.81, 0.54], [0.73, 7.29, 3.96], [9.52, 3.81, 8.5], [1.13, 0.97, 7.66], [1.01, 4.7, 5.41], [6.83, 6.13, 8.71], [9.44, 6.95, 1.05]]}}, "density": {"method": "The volume that VASP's r²SCAN+rVV10 gave after the learned potential's quench.", "known_error": "It was 4% from the measured density (root mean square) in 45 oxide glasses and dense films.", "g_per_cm3": 5.1}, "thermal_conductivity": {"method": "Calculated by the harmonic theory of Allen and Feldman, in r²SCAN+rVV10 without spin, by our plane-wave PAW DFT code. That relaxed the cell's atoms again at its volume, to 0.003 eV/Å, and found its force constants by perturbation theory, at 500 eV and Γ. They were interpolated to 4×4×4 wavevectors, with the long-ranged forces of the Born charges. A mode's diffusivity sums its couplings to the others by the heat flux, and we gave that sum's delta function a Gaussian's standard deviation of 1.2 meV, which is four spacings of the lower half of the modes. The modes have Bose–Einstein statistics, and the structure is frozen at every temperature. Anharmonicity, the long free paths of sound waves, any electrons' heat and a film's interfaces are left out.", "known_error": "It usually reads low, and it failed its check on films. For about 55 bulk oxide glasses at room temperature, it gave a median 0.8 of the measured value, and 0.65 to 1.1 for eight in ten. About a quarter of those were measured as diffusivities, which we multiplied by our own heat capacities. For 19 oxide and nitride films the median was 0.8 too, but that range was 0.5 to 1.6, and it predicted the changes between one laboratory's films no better than assuming none. In–Zn and In–Ga–Zn oxides read 0.45 to 0.75, and no oxide of Hf or Zr could be checked. Other temperatures are nearly unchecked, and the cold values can be much lower still, as Si₃N₄'s was at 100 K.", "at_300_k_w_per_m_k": 1.02, "along_x_y_and_z_at_300_k_w_per_m_k": [1.12, 1.0, 0.952], "by_temperature_w_per_m_k": {"100 K": 0.458, "150 K": 0.672, "200 K": 0.829, "250 K": 0.942, "300 K": 1.02, "400 K": 1.13, "500 K": 1.19, "600 K": 1.22}}, "dielectric_response": {"method": "Perturbation theory in r²SCAN+rVV10 by our DFT code, on a shifted 2×2×2 mesh, with the ions' part from the harmonic modes at Γ. One soft mode can dominate that part in a cell.", "known_error": "These weren't themselves checked against measurements. In 356 oxide cells both constants were a median 2% above those of a method in VASP, whose static constant erred by about 25% against measured oxides. That one was 1.6 to 1.8 times too high for five of nine films with much La or Zr, and only 0.4 to 0.6 of the four highest measured constants, those of Nb₂O₅, SrTa₂O₆, LaLuO₃ and a bismuth borate.", "electronic_dielectric_constant": 5.37, "static_dielectric_constant": 39.8, "mean_born_charges_e": {"Ba": 2.9, "O": -2.74, "Ta": 6.83, "Ti": 5.46}}, "run_times": ["r²SCAN+rVV10 relaxation, perturbation theory with a field and Allen–Feldman sums in our DFT code (97 atoms): 487 s on 16 vCPUs (AMD EPYC)."]}